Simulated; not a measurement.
{"step": "Co(tmeda)Cl2* → CoCl2* + tmeda*", "abbreviations": {"tmeda": "tetramethylethylenediamine, C6H16N2"}, "face": "CoSi₂(111)", "about": "Part of a network of reactions for the thermal atomic layer deposition of CoSi2 on itself. The slab was cut from the crystal at rev-vdW-DF2's lattice (a = 5.349 Å), and is 10.7 Å thick, with its lowest 50% of atoms held and Si outermost. In rev-vdW-DF2 it had the lowest surface energy of 18 endings of 9 low-index faces that aren't polar, each in its smallest cell, at chemical potentials midway between those of the film's equilibria with its two neighbouring solids. In rev-vdW-DF2's tests of this slab with Cl, CO and an adatom, a finer k-mesh than the energies' moved an energy of adsorption by up to 0.02 eV (1.6%), a wider cell (where the site was the same) by 0.01 eV (1.2%), and more held layers by 0.09 eV (7.5%), where the percentages are of those energies' mean size.", "method": "Plane-wave PAW DFT in our DFT code. rev-vdW-DF2 made the structures and vibrations, from starts that learned potentials proposed, and r²SCAN+rVV10, optB88-vdW and RPBE are single points on those structures. optB88-vdW is close kin to rev-vdW-DF2, so their agreement shows little, and RPBE has no dispersion, so it binds large fragments too weakly. A star marks what is adsorbed. Each fragment is alone in its cell on a clean face, where a film that grows is crowded and rough. Energies are electronic, with no zero-point energy unless they say so. The slab is Co48Si96, with its lowest 72 atoms held, in a cell of 1.49 nm² by 30 Å, with a dipole correction. Its k-mesh is 2×2 shifted for structures and 3×3 shifted for energies, which are extrapolated from a Gaussian smearing of 0.2 eV. Each energy had a search for lower electronic states. rev-vdW-DF2's also tested for a magnet, and the other methods have spin only where it found one. Wavenumbers are with the slab held still, so by the reduced mass the stretch of a bond to one of its atoms is too low, by up to about half where that atom is much the lighter. Reactants and products are each at their lowest found, and apart, from runs that aren't among those timed here. For a metal complex that any cycle doses, a whole silane, H2, O2, O3 and N2O, that is only among the forms in which it lands from the gas. Free molecules and solids were relaxed in rev-vdW-DF2 too, in cells and meshes of their own, and each method has one cutoff for them and the slab. Atoms count as bonded within 1.22 times the sum of their covalent radii plus 0.1 Å, and hollows of different stacking aren't told apart.", "search": "The learned potential PET-MAD began 64 scans, and refined the lowest. Another learned potential climbed from 32 copies of the lowest tops. A second search began from a low pose of Co(tmeda)Cl2* that DFT had relaxed. DFT tried 5 of the lowest paths, and a lower one may exist. Moves between sites and conformers are taken to be faster than the step. One calculator jumped between all these structures, which is the likely cause of any warning on its trajectory's energy.", "known_errors": ["Against 15 barriers of small molecules on Ru, Rh, Ir and NiAl, derived from measurements (three are those of functionals that match molecular beams, one of them RPBE), the mean absolute error was 0.41 eV (46% of the mean size) in rev-vdW-DF2, 0.50 (55%) in r²SCAN+rVV10, 0.35 (39%) in optB88-vdW and 0.16 (18%) in RPBE. On average rev-vdW-DF2 put the 7 from the gas 0.56 eV (77%) too low, the 5 splittings on the surface 0.29 eV (31%) too low and the 3 recombinations 0.28 eV (22%) too high. In rev-vdW-DF2, 29 differences between them of over 0.2 eV (0.87 on average) were 58% off, and 86% had the right sign. So rev-vdW-DF2 missed our pass mark (0.2 eV and 25%, with differences under 50% off and 85% right in sign). RPBE met it. Trends between faces are barely tested. No measured case had a halogen, a precursor or a large ligand, or was on Mo or a silicide.", "In all 26 whole reactions that were checked against tabulated enthalpies (of metal halides, carbonyls and RuO₄), all four methods put the way from the gaseous precursor to the film too far uphill, by a mean 1.6 to 1.9 eV a molecule (47% to 57% of the mean size). Their spread doesn't show this error, and how it's shared among the steps is unknown.", "A random 162 steps were searched again on PET-MAD alone, about three times as hard and from another seed. In rev-vdW-DF2 its top was over 0.1 eV lower (about 14% of a typical barrier) in 24, and that much higher in 11. Only 10 of the lower ones were converged saddles that lead to the products, and those were at most 0.5 eV lower.", "As a test of the program alone, VASP made r²SCAN+rVV10 single points on the same structures for 1099 steps of smaller fragments without spin. Its barriers differed from our DFT code's by a mean 0.004 eV (0.6% of their mean size), and by at most 0.03."], "outcome": "The top is a saddle that was converged on DFT's forces, with a negative curvature along its mode. DFT relaxations from its two sides gave the structures before and after it. Those could stop at 0.05 eV/Å, so either may be a shelf and no true minimum.", "top_above_the_reactants_eV": {"r²SCAN+rVV10": 0.88, "optB88-vdW": 0.62, "RPBE": 0.47}, "top_above_the_free_molecule_eV": {"r²SCAN+rVV10": -1.41, "optB88-vdW": -1.74, "RPBE": 0.17, "signs": "differ, but only by RPBE's"}, "reaction_energy_eV": {"rev-vdW-DF2": -0.75, "r²SCAN+rVV10": -0.18, "optB88-vdW": -0.55, "RPBE": -0.6, "range": "0.57 eV, 110% of their mean size (0.57 eV without RPBE)", "signs": "agree"}, "rates": {"about": "By transition-state theory, at kT/h over the highest in free energy of the top and the two sides, with no tunnelling, diffusion or count of equivalent paths. Where two fragments meet, a constant is per site, and is to be multiplied by both coverages. The adsorbate's atoms vibrate harmonically on a rigid slab, with imaginary modes and those under 50 cm⁻¹ raised to that, which understates the entropy of what is loosely bound.", "°C": [200, 300, 400], "forward": {"rev-vdW-DF2_zero_point_change_to_the_top_eV": -0.04, "rev-vdW-DF2_prefactor_over_the_top_at_300_°C_per_s": "1.6e+13", "log10_rate_constant_per_s": {"rev-vdW-DF2": [6.6, 7.8, 8.6], "r²SCAN+rVV10": [4.1, 5.7, 6.9], "optB88-vdW": [7.0, 8.1, 8.9], "RPBE": [8.5, 9.4, 10.0], "range": [4.4, 3.7, 3.1], "range_without_RPBE": [2.9, 2.4, 2.0]}}, "backward": {"rev-vdW-DF2_zero_point_change_to_the_top_eV": -0.04, "rev-vdW-DF2_prefactor_over_the_top_at_300_°C_per_s": "5.4e+13", "log10_rate_constant_per_s": {"rev-vdW-DF2": [-0.8, 1.8, 3.6], "r²SCAN+rVV10": [2.7, 4.7, 6.1], "optB88-vdW": [3.8, 5.3], "RPBE": [2.7, 4.7, 6.1], "range_without_RPBE": [3.5, 2.9, 2.5]}}, "from_the_gas": {"about": "Of an ideal gas that is trapped at every collision, and then either leaves or takes this step, on 15 sites a nm².", "collisions_per_site_and_s_at_10_Pa": [5100.0, 4700.0, 4300.0], "log10_chance_per_collision": {"rev-vdW-DF2": [0.0, 0.0, 0.0], "r²SCAN+rVV10": [0.0, 0.0, 0.0], "optB88-vdW": [0.0, 0.0, 0.0], "RPBE": [-8.4, -7.9, -7.5], "range": [8.4, 7.9, 7.5], "range_without_RPBE": [0.0, 0.0, 0.0]}}}, "in_rev-vdW-DF2": {"apart": {"Co(tmeda)Cl2*": "Co to 1 Co and 2 Si; N to 1 Si; Cl to 1 Si (×2)", "CoCl2*": "Co to 3 Co and 4 Si; Cl to 1 Si (×2)", "tmeda*": "N to 1 Si (×2)"}, "along_the_path": {"before": {"eV_against_the_top_on_the_structures_mesh": -0.64, "parting_Co1–N17_Å": 2.12, "bonded": "Co to 1 Co and 2 Si; N to 1 Si; Cl to 1 Si (×2)"}, "top": {"eV_against_the_top_on_the_structures_mesh": 0.0, "parting_Co1–N17_Å": 3.26, "bonded": "Co to 1 Co and 2 Si; N to 1 Si; Cl to 1 Si"}, "after": {"eV_against_the_top_on_the_structures_mesh": -1.61, "parting_Co1–N17_Å": 5.0, "bonded": "Co to 3 Co and 4 Si; N to 1 Si (×2); Cl to 1 Si (×2)"}}, "at_the_top": {"bonds_to_the_slab_Å": {"Co1–Co(s)": [2.31], "Co1–Si(s)": [2.38, 2.57], "N6–Si(s)": [2.13], "Cl26–Si(s)": [2.23]}, "own_bonds_Å": {"C2–N6": 1.49, "N6–C7": 1.48, "N6–C11": 1.5, "C11–C14": 1.52, "C14–N17": 1.46, "N17–C18": 1.46, "N17–C22": 1.46, "Co1–Cl26": 2.38, "Co1–Cl27": 2.23}, "bader_charge_e": -0.74, "bader_charges_e": {"Co1": 0.46, "C2": 0.27, "N6": -1.08, "C7": 0.28, "C11": 0.27, "C14": 0.32, "N17": -0.95, "C18": 0.31, "C22": 0.32, "Cl26": -0.66, "Cl27": -0.59}, "work_function_eV": {"clean": 5.15, "with_it": 4.48}, "d_band_centre_of_the_bonded_atoms_when_clean_eV": -1.25, "moment_of_the_cell_μB": 2.2, "largest_move_of_a_slab_atom_Å": 0.19, "wavenumbers_cm-1": "39i 48 50 62 67 81 84 91 113 126 134 149 169 177 180 201 228 247 259 282 288 295 305 315 344 389 435 445 486 502 763 802 852 960 1000 1015 1029 1045 1058 1076 1087 1126 1135 1159 1186 1221 1252 1262 1302 1331 1379 1387 1396 1402 1412 1419 1421 1424 1429 1434 1439 1445 1451 1454 1455 2818 2837 2846 2920 2928 2933 2935 2971 2975 2988 3003 3015 3018 3033 3044 3045", "structure_Å": "Co1 0.00 0.00 1.54; C2 -1.28 -4.63 2.68; H3 -1.36 -4.87 3.76; H4 -1.37 -5.55 2.09; H5 -0.31 -4.16 2.49; N6 -2.36 -3.68 2.31; C7 -3.66 -4.25 2.75; H8 -4.49 -3.64 2.37; H9 -3.76 -5.27 2.35; H10 -3.69 -4.28 3.85; C11 -2.08 -2.39 3.01; H12 -1.24 -1.92 2.47; H13 -1.69 -2.64 4.01; C14 -3.24 -1.42 3.10; H15 -3.92 -1.69 3.94; H16 -3.83 -1.47 2.17; N17 -2.78 -0.04 3.23; C18 -2.01 0.19 4.46; H19 -1.11 -0.43 4.48; H20 -2.63 -0.02 5.36; H21 -1.70 1.24 4.49; C22 -3.91 0.88 3.17; H23 -3.55 1.92 3.14; H24 -4.49 0.69 2.25; H25 -4.59 0.76 4.04; Cl26 0.73 2.15 2.24; Cl27 1.09 -1.13 3.12; Co(s) -0.02 0.36 -0.74; Si(s) -2.15 0.30 0.15; Si(s) 1.05 -1.56 0.08; Si(s) -2.26 -3.46 0.19; Si(s) 1.05 2.24 0.04"}}, "notes": ["Whatever has over nine atoms other than H is in a wider cell than the rest. Each energy is taken against its own cell's clean slab."], "notes_on_the_results": {"doubts": ["The minimum just after the top lies 0.21 eV below the products apart, so the way back from there is that much higher."]}, "run_times": ["a search for a fragment's poses with the learned potential PET-MAD (171 atoms): 2,163 s on 16 vCPUs (Intel Xeon).", "a search for a step's saddles with the learned potential PET-MAD, 2 runs (171 atoms): 7,337 to 10,178 s each on 16 vCPUs (AMD EPYC, Intel Xeon).", "rev-vdW-DF2 search for a saddle and its ends in our DFT code, with the learned potential PET-MAD choosing the steps, 2 runs (171 atoms): 13,706 to 27,012 s each on 16 vCPUs (Intel Xeon).", "rev-vdW-DF2 relaxation of a slab in our DFT code (144 atoms): 66 s on 16 vCPUs (AMD EPYC).", "rev-vdW-DF2 single point on a slab in our DFT code, with a search for lower electronic states, 2 runs (144 atoms): 41 to 635 s each on 16 vCPUs (AMD EPYC).", "r²SCAN+rVV10 single point on a slab in our DFT code, with a search for lower electronic states (144 atoms): 256 s on 16 vCPUs (AMD EPYC).", "optB88-vdW single point on a slab in our DFT code, with a search for lower electronic states (144 atoms): 76 s on 16 vCPUs (AMD EPYC).", "RPBE single point on a slab in our DFT code, with a search for lower electronic states (144 atoms): 65 s on 16 vCPUs (AMD EPYC).", "searches for saddles and their ends with a learned potential, and not DFT (171 atoms): 38 s on one shared H100.", "rev-vdW-DF2 single point on a slab in our DFT code, with a search for lower electronic states (171 atoms): 358 s on 32 vCPUs (AMD EPYC).", "r²SCAN+rVV10 single point on a slab in our DFT code, with a search for lower electronic states (171 atoms): 719 s on 32 vCPUs (AMD EPYC).", "optB88-vdW single point on a slab in our DFT code, with a search for lower electronic states (171 atoms): 368 s on 32 vCPUs (AMD EPYC).", "RPBE single point on a slab in our DFT code, with a search for lower electronic states (171 atoms): 240 s on 32 vCPUs (AMD EPYC).", "rev-vdW-DF2 force constants of an adsorbate by finite differences in our DFT code, 5 runs (171 atoms): 1,603 to 5,771 s each on 16 vCPUs (AMD EPYC, Intel Xeon)."]}